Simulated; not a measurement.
{"stack_from_the_bottom_up": "Ru2Al3(110) | 4 atomic planes of Ru(0001) | Ru2Al3(110)", "subject": "The electrical resistance and the adhesion of a thin crystalline layer between two conductors, as at the floor of a via in a chip's wiring.", "series": ["Conductors on both sides of 4 atomic planes of Ru(0001) (what changes is the conductor, and with it the match of the lattices)", "Liners between two crystals of Ru2Al3(110) (what changes is the liner, which is one sheet, a film of about 1 nm, or a few such films)"], "method": {"structure": "Plane-wave PAW r²SCAN in our DFT code, at 0 K, with a smooth cutoff centred on 450 eV and no spin–orbit coupling. The slab has 210 atoms and 94 Å², with vacuum beyond it and a dipole correction. Its crystals share one plane lattice, at which each bulk was relaxed along the normal. Each lead's outer planes keep that bulk's spacing, and the upper ones move as one block. The rest was relaxed with 8 k-points in the plane and 0.2 eV of Gaussian smearing, without spin.", "search": "The learned potentials PET-MAD-XS and PET-MAD proposed forms, in 360 relaxations and short anneals. Those varied each crystal's translation and twin, and the number of each lead's atoms at its face (by whole formula units), which come from or go to its bulk. 2 of 2 independent searches ended within 0.01 J/m² of PET-MAD's lowest. r²SCAN relaxed 3 forms, and the lowest that kept both leads' crystals whole is given, whose start PET-MAD had put 0.01 J/m² over its own. The faces, their terminations and orientation, and the repeat were chosen, and not searched. The interfaces were kept sharp, so mixing and reaction weren't tried.", "resistance": "Landauer transmission at zero bias between two semi-infinite perfect crystals, from plane-wave PAW DFT in our DFT code, in r²SCAN, PBEsol and LAK (the meta-GGA of Lebeda, Aschebrock and Kümmel), all on one structure. The junction's potential comes from a slab of 360 atoms, with about 15 Å or more of each crystal, k-points that span 38 Å or more, a Gaussian smearing of 0.1 eV and no search for lower electronic states. Each crystal's potential comes from a bulk run of its own. The plane waves fade out smoothly around 450 eV in r²SCAN, 360 eV in PBEsol and 570 eV in LAK. The conductance per area, G, is averaged over the electrons' energies at 300 K, with the atoms at rest, and is summed over 52 inequivalent k-points in r²SCAN, on a fixed mesh of 10×10. With G₁ and G₂ the perfect crystals' ballistic conductances, the specific resistance is 1/G − (1/G₁ + 1/G₂)/2, a formula that takes the arriving electrons' directions to be randomised. 1 fΩ m² is 10⁻¹⁵ Ω m².", "adhesion": "The work of adhesion parts two materials. A bare lead is left with a perfect, pure face, for which any atoms come from or go to its bulk, and a film stays on its other side. Each half keeps the stack's plane lattice, and was shaken and relaxed by r²SCAN, with no search for reconstructions. The energies are single points with 18 k-points and 0.15 eV of smearing, extrapolated to none, each with a search for lower electronic states, which tries other magnetic orders in r²SCAN only. PBEsol and RPBE use r²SCAN's structures, scaled evenly to their own mean volume of the two leads."}, "checks_and_errors": {"resistance": "This method missed its lab check. On sharp joins of 27 pairs of elemental metals, the main method differed from the resistances measured in cold, mostly sputtered multilayers by a factor of 1.8 on average, with 16 too high, and several off by over threefold. A magnet counted by a quarter of the sum of its two spins' resistances. Without the 4 pairs that mix most in those samples the mean factor was 1.6. Where two pairs' measurements differ by over 75%, it ordered them rightly 83% of the time. Through a layer of h-BN it was many orders of magnitude under the one measurement, whose transferred sheet may not have been in clean contact. We found no usable measurement for a conducting liner, a residue or a compound's join. As a second code, SIESTA with TBtrans repeated 88 of our smaller junctions in PBEsol, on the same structures and by the same formula. Of those, 53 had a liner or residue, and 81 were drawn at random. It gave no result on 2 more. It hadn't finished 2 more. Our DFT code's whole resistance differed from SIESTA's by a median 1.9%, and by at most 17%.", "adhesion": "Works of adhesion missed our lab check, on 12 similar pairs, nearly all with Cu. Clean cells at 0 K differed from the measurements, most of which were made hot, by 99% of their size on average (10 too high).", "our_tests_of_these_stacks": "In 12 stacks, longer leads with refined k-points moved the resistance by under 4%, but by 9% through graphene. In eight, denser k-points moved the work by under 1%. Relaxing 4 Å more of each lead moved the work by up to 3%, and the resistance by up to 4% in six joins and by 5, 9 and 21% through three crystalline films. In 11 such stacks drawn at random, a search of twice the effort from another seed found a form over 0.01 J/m² lower once, by 0.08 J/m². The match matters more: Mo(001) | TiN(001) | Mo(001) had about three times the resistance and twice the adhesion with Mo[100] along TiN[110], atom for atom, as with their cube axes aligned, at 8:9 cells. ", "limits": "The film has no vacancies or grain boundaries, and its atoms are at rest, so it lacks a real film's own resistivity, and its resistance needn't rise with its thickness. A real liner is often amorphous, off its formula or oxidised. A small repeat has no widely spaced misfit dislocations, and fixes the crystals' orientation and strain."}, "layers_in_r²SCAN": {"lower Ru2Al3": {"crystal": "Os2Al3 type", "surface_cells": 3, "principal_strains_in_the_plane_percent": [1.2, -0.6], "strain_along_the_normal_percent": -0.1}, "Ru": {"crystal": "hcp", "surface_cells": 15, "principal_strains_in_the_plane_percent": [1.1, -2.3], "height_from_its_lowest_atom_to_its_highest_A": 6.56, "mean_and_largest_distance_of_an_atom_from_its_crystal's_site_A": [0.06, 0.17], "least_angle_between_its_closest_rows_and_those_of_the_crystal_below_deg": 25}, "upper Ru2Al3": {"crystal": "Os2Al3 type", "surface_cells": 3, "principal_strains_in_the_plane_percent": [1.2, -0.6], "strain_along_the_normal_percent": -0.1, "least_angle_between_its_closest_rows_and_those_of_the_crystal_below_deg": 25}, "atoms_added_to_the_lower_and_the_upper_lead's_perfect_face": [0, 0]}, "resistance": {"by_method": {"r²SCAN": {"specific_resistance_fOhm_m2": 3.3, "conductance_per_fOhm_m2": 0.1908, "perfect_crystal's_ballistic_conductance_per_fOhm_m2": 0.514, "percent_of_channels_reflected": 62.9, "change_in_the_resistance_on_every_other_k_point_percent": 3.2}, "PBEsol": {"specific_resistance_fOhm_m2": 3.16, "conductance_per_fOhm_m2": 0.1968, "perfect_crystal's_ballistic_conductance_per_fOhm_m2": 0.52, "percent_of_channels_reflected": 62.2, "change_in_the_resistance_on_every_other_k_point_percent": 3.3}, "LAK": {"specific_resistance_fOhm_m2": 3.45, "conductance_per_fOhm_m2": 0.1854, "perfect_crystal's_ballistic_conductance_per_fOhm_m2": 0.514, "percent_of_channels_reflected": 63.9, "change_in_the_resistance_on_every_other_k_point_percent": 2.1}}, "range_across_methods_as_percent_of_their_mean": 8.7, "what_it_adds_to_a_via_of_10_by_10_nm_in_r²SCAN_ohm": 33.0}, "adhesion": {"lower Ru2Al3 | Ru": {"work_of_adhesion_J_m2": {"r²SCAN": 4.01, "PBEsol": 4.27, "RPBE": 3.36}, "work_functions_of_the_parted_faces_in_r²SCAN_eV": {"lower half": 4.61, "upper half": 5.03}}, "Ru | upper Ru2Al3": {"work_of_adhesion_J_m2": {"r²SCAN": 3.97, "PBEsol": 4.25, "RPBE": 3.33}, "work_functions_of_the_parted_faces_in_r²SCAN_eV": {"lower half": 5.03, "upper half": 4.61}}}, "other_low_forms": [{"r²SCAN_energy_over_the_given_form_J_m2": 0.041, "r²SCAN_specific_resistance_fOhm_m2": 2.69}], "with_copper_for_comparison": {"Cu(111) | 4 atomic planes of Ru(0001) | Cu(111)": {"specific_resistance_fOhm_m2": {"r²SCAN": 1.09, "PBEsol": 1.11, "LAK": 1.06}, "work_of_adhesion_J_m2": {"r²SCAN": 3.29, "PBEsol": 3.53, "RPBE": 2.54}}}, "bonds_and_charges_in_r²SCAN": {"lower Ru2Al3 | Ru": {"spacing_of_the_two_first_layers_A": 2.29, "their_ranges_of_heights_A": [0.2, 0.21], "pairs_of_the_two_materials": {"Al-Ru": {"shortest_A": 2.44, "within_3.19_A": {"per_nm2": 28.8, "mean_A": 2.79}}, "Ru-Ru": {"shortest_A": 2.42, "within_3.48_A": {"per_nm2": 23.4, "mean_A": 2.97}}}, "atoms_at_the_interface": {"lower Ru2Al3": {"Ru": {"atoms": 6, "mean_bader_charge_e": -2.09}, "Al": {"atoms": 9, "mean_bader_charge_e": 1.92}}, "Ru": {"Ru": {"atoms": 15, "mean_bader_charge_e": -0.3}}}}, "Ru | upper Ru2Al3": {"spacing_of_the_two_first_layers_A": 2.31, "their_ranges_of_heights_A": [0.17, 0.26], "pairs_of_the_two_materials": {"Ru-Al": {"shortest_A": 2.46, "within_3.19_A": {"per_nm2": 24.5, "mean_A": 2.8}}, "Ru-Ru": {"shortest_A": 2.51, "within_3.48_A": {"per_nm2": 23.4, "mean_A": 2.89}}}, "atoms_at_the_interface": {"Ru": {"Ru": {"atoms": 15, "mean_bader_charge_e": -0.27}}, "upper Ru2Al3": {"Al": {"atoms": 9, "mean_bader_charge_e": 1.89}, "Ru": {"atoms": 6, "mean_bader_charge_e": -2.11}}}}, "the leads' deeper relaxed planes": {"lower Ru2Al3": {"Ru": {"atoms": 12, "mean_bader_charge_e": -2.99}, "Al": {"atoms": 18, "mean_bader_charge_e": 1.97}}, "upper Ru2Al3": {"Al": {"atoms": 18, "mean_bader_charge_e": 1.97}, "Ru": {"atoms": 12, "mean_bader_charge_e": -3.01}}}, "net_bader_charge_e_per_nm2": {"lower Ru2Al3": 4.6, "Ru": -8.6, "upper Ru2Al3": 4.0}}, "structure": {"about": "The relaxed slab. Its first 30 atoms and its next 30 are perfect crystal, which the lower and the upper lead continue.", "cell_A": [[9.7009, 0.0, 0.0], [0.7048, 9.6724, 0.0], [0.0, 0.0, 42.0]], "atoms_A": [["Ru", 6.307, 5.862, 8.673], ["Ru", 9.306, 2.638, 8.673], ["Ru", 3.308, 9.087, 8.673], ["Ru", 7.098, 0.586, 8.673], ["Ru", 1.1, 7.034, 8.673], ["Ru", 4.099, 3.81, 8.673], ["Al", 8.384, 7.794, 8.673], ["Al", 1.682, 4.569, 8.673], ["Al", 4.681, 1.345, 8.673], ["Al", 5.725, 8.327, 8.673], ["Al", 8.723, 5.103, 8.673], ["Al", 2.021, 1.879, 8.673], ["Al", 3.703, 6.448, 8.673], ["Al", 6.702, 3.224, 8.673], ["Al", 0.0, 0.0, 8.673], ["Ru", 4.808, 7.475, 6.5], ["Ru", 7.806, 4.25, 6.5], ["Ru", 1.104, 1.026, 6.5], ["Ru", 5.598, 2.198, 6.5], ["Ru", 9.302, 8.646, 6.5], ["Ru", 2.599, 5.422, 6.5], ["Al", 6.885, 9.406, 6.5], ["Al", 9.884, 6.182, 6.5], ["Al", 3.182, 2.957, 6.5], ["Al", 3.521, 0.267, 6.5], ["Al", 7.224, 6.715, 6.5], ["Al", 0.522, 3.491, 6.5], ["Al", 2.204, 8.06, 6.5], ["Al", 5.203, 4.836, 6.5], ["Al", 8.202, 1.612, 6.5], ["Al", 2.804, 7.982, 32.642], ["Al", 8.801, 1.534, 32.642], ["Al", 5.803, 4.758, 32.642], ["Al", 0.783, 6.103, 32.642], ["Al", 7.485, 9.327, 32.642], ["Al", 3.781, 2.879, 32.642], ["Al", 7.824, 6.637, 32.642], ["Al", 4.12, 0.189, 32.642], ["Al", 1.122, 3.413, 32.642], ["Ru", 8.406, 4.172, 32.642], ["Ru", 5.407, 7.396, 32.642], ["Ru", 1.704, 0.948, 32.642], ["Ru", 9.901, 8.568, 32.642], ["Ru", 6.198, 2.12, 32.642], ["Ru", 3.199, 5.344, 32.642], ["Al", 1.305, 9.594, 34.815], ["Al", 7.302, 3.146, 34.815], ["Al", 4.303, 6.37, 34.815], ["Al", 8.984, 7.715, 34.815], ["Al", 5.281, 1.267, 34.815], ["Al", 2.282, 4.491, 34.815], ["Al", 6.325, 8.249, 34.815], ["Al", 2.621, 1.801, 34.815], ["Al", 9.323, 5.025, 34.815], ["Ru", 6.907, 5.784, 34.815], ["Ru", 3.908, 9.008, 34.815], ["Ru", 0.205, 2.56, 34.815], ["Ru", 7.697, 0.508, 34.815], ["Ru", 4.699, 3.732, 34.815], ["Ru", 1.7, 6.956, 34.815], ["Ru", 1.183, 1.025, 15.193], ["Ru", 4.8, 7.541, 15.188], ["Ru", 7.736, 4.179, 15.178], ["Ru", 2.656, 5.411, 15.19], ["Ru", 5.551, 2.163, 15.197], ["Ru", 9.308, 8.71, 15.194], ["Al", 3.091, 2.969, 15.218], ["Al", 6.906, 9.316, 15.222], ["Al", 9.97, 6.272, 15.264], ["Al", 0.412, 3.538, 15.212], ["Al", 3.567, 0.301, 15.223], ["Al", 7.243, 6.593, 15.21], ["Al", 8.213, 1.593, 15.132], ["Al", 2.209, 8.063, 15.066], ["Al", 5.183, 4.846, 15.129], ["Ru", 9.325, 2.635, 13.024], ["Ru", 3.334, 9.111, 12.997], ["Ru", 6.303, 5.878, 13.023], ["Ru", 1.09, 7.024, 13.022], ["Ru", 4.088, 3.78, 13.02], ["Ru", 7.067, 0.58, 13.026], ["Al", 1.677, 4.561, 13.026], ["Al", 4.656, 1.322, 12.982], ["Al", 8.379, 7.79, 13.032], ["Al", 8.73, 5.109, 13.048], ["Al", 2.04, 1.894, 12.985], ["Al", 5.741, 8.343, 12.989], ["Al", 6.694, 3.215, 12.993], ["Al", 0.011, 0.005, 13.009], ["Al", 3.707, 6.455, 13.005], ["Ru", 7.813, 4.257, 10.853], ["Ru", 1.098, 1.026, 10.834], ["Ru", 4.808, 7.469, 10.835], ["Ru", 9.299, 8.641, 10.85], ["Ru", 2.593, 5.421, 10.847], ["Ru", 5.601, 2.2, 10.832], ["Al", 9.875, 6.174, 10.839], ["Al", 3.184, 2.96, 10.827], ["Al", 6.888, 9.409, 10.829], ["Al", 7.227, 6.72, 10.839], ["Al", 0.526, 3.492, 10.837], ["Al", 3.519, 0.265, 10.817], ["Al", 5.202, 4.835, 10.842], ["Al", 8.2, 1.611, 10.843], ["Al", 2.205, 8.061, 10.842], ["Ru", 5.808, 2.344, 17.595], ["Ru", 3.14, 1.672, 17.439], ["Ru", 0.438, 1.014, 17.526], ["Ru", 7.58, 0.39, 17.46], ["Ru", 5.631, 9.406, 17.43], ["Ru", 3.036, 8.784, 17.382], ["Ru", 10.121, 8.103, 17.513], ["Ru", 7.471, 7.562, 17.442], ["Ru", 4.796, 6.773, 17.518], ["Ru", 2.156, 6.228, 17.515], ["Ru", 9.144, 5.442, 17.432], ["Ru", 6.619, 4.885, 17.492], ["Ru", 3.982, 4.246, 17.437], ["Ru", 1.428, 3.619, 17.44], ["Ru", 8.389, 2.974, 17.486], ["Ru", 6.92, 3.382, 19.61], ["Ru", 4.27, 2.719, 19.604], ["Ru", 1.622, 2.068, 19.567], ["Ru", 8.699, 1.428, 19.628], ["Ru", 6.063, 0.788, 19.599], ["Ru", 3.442, 0.148, 19.575], ["Ru", 1.515, 9.175, 19.574], ["Ru", 8.598, 8.534, 19.585], ["Ru", 5.932, 7.876, 19.552], ["Ru", 3.31, 7.248, 19.577], ["Ru", 0.661, 6.582, 19.617], ["Ru", 7.741, 5.972, 19.562], ["Ru", 5.096, 5.286, 19.619], ["Ru", 2.487, 4.675, 19.583], ["Ru", 9.556, 4.0, 19.572], ["Ru", 5.757, 2.294, 21.746], ["Ru", 3.105, 1.64, 21.667], ["Ru", 0.471, 0.996, 21.738], ["Ru", 7.55, 0.362, 21.659], ["Ru", 5.614, 9.384, 21.7], ["Ru", 3.018, 8.77, 21.716], ["Ru", 10.053, 8.106, 21.743], ["Ru", 7.42, 7.46, 21.696], ["Ru", 4.783, 6.807, 21.688], ["Ru", 2.153, 6.173, 21.706], ["Ru", 9.208, 5.51, 21.662], ["Ru", 6.615, 4.913, 21.718], ["Ru", 3.953, 4.223, 21.709], ["Ru", 1.345, 3.612, 21.708], ["Ru", 8.383, 2.93, 21.73], ["Ru", 6.811, 3.398, 23.858], ["Ru", 4.242, 2.672, 23.804], ["Ru", 1.561, 2.082, 23.779], ["Ru", 8.749, 1.478, 23.946], ["Ru", 6.096, 0.757, 23.793], ["Ru", 3.501, 0.209, 23.813], ["Ru", 1.528, 9.074, 23.856], ["Ru", 8.546, 8.557, 23.794], ["Ru", 5.855, 7.808, 23.819], ["Ru", 3.305, 7.25, 23.833], ["Ru", 0.618, 6.57, 23.796], ["Ru", 7.813, 6.011, 23.812], ["Ru", 5.115, 5.301, 23.834], ["Ru", 2.535, 4.713, 23.818], ["Ru", 9.535, 3.945, 23.783], ["Al", 7.382, 3.101, 26.286], ["Al", 4.301, 6.367, 26.172], ["Al", 0.56, 0.001, 26.283], ["Al", 5.258, 1.345, 26.054], ["Al", 2.187, 4.405, 26.232], ["Al", 9.058, 7.682, 26.056], ["Al", 2.667, 1.757, 26.027], ["Al", 9.286, 5.071, 26.029], ["Al", 6.435, 8.352, 26.157], ["Ru", 3.861, 8.895, 26.092], ["Ru", 0.209, 2.56, 26.143], ["Ru", 6.792, 5.744, 26.09], ["Ru", 4.722, 3.81, 26.094], ["Ru", 1.777, 6.977, 26.094], ["Ru", 7.688, 0.5, 26.123], ["Al", 5.803, 4.752, 28.355], ["Al", 2.797, 7.983, 28.356], ["Al", 8.799, 1.532, 28.332], ["Al", 3.764, 2.871, 28.272], ["Al", 0.773, 6.087, 28.271], ["Al", 7.485, 9.329, 28.347], ["Al", 1.112, 3.404, 28.363], ["Al", 7.824, 6.652, 28.258], ["Al", 4.136, 0.188, 28.258], ["Ru", 1.741, 0.959, 28.288], ["Ru", 8.421, 4.208, 28.288], ["Ru", 5.422, 7.41, 28.29], ["Ru", 3.193, 5.337, 28.305], ["Ru", 9.889, 8.544, 28.287], ["Ru", 6.172, 2.11, 28.287], ["Al", 4.307, 6.373, 30.476], ["Al", 1.311, 9.589, 30.468], ["Al", 7.297, 3.152, 30.468], ["Al", 2.288, 4.497, 30.489], ["Al", 8.976, 7.711, 30.477], ["Al", 5.275, 1.259, 30.477], ["Al", 9.331, 5.03, 30.481], ["Al", 6.32, 8.244, 30.484], ["Al", 2.627, 1.807, 30.481], ["Ru", 0.2, 2.556, 30.483], ["Ru", 6.916, 5.792, 30.47], ["Ru", 3.917, 9.016, 30.47], ["Ru", 1.692, 6.951, 30.471], ["Ru", 7.701, 0.511, 30.478], ["Ru", 4.693, 3.724, 30.472]]}, "run_times": ["r²SCAN relaxation of a bulk crystal, in our DFT code, 2 runs (2 to 5 atoms): 7 to 29 s each on 8 vCPUs (AMD EPYC).", "r²SCAN relaxation of the bulk crystals on their common plane lattice, in our DFT code (5 atoms): 126 s on 16 vCPUs (Intel Xeon).", "search for the stack's forms with the learned potentials PET-MAD-XS and PET-MAD, 2 runs (210 atoms): 857 to 1,110 s each on 16 vCPUs (AMD EPYC, Intel Xeon).", "r²SCAN relaxation of the stack, in our DFT code, 3 runs (210 atoms): 54 to 131 s each on one H100.", "r²SCAN single point, in our DFT code, 3 runs (135 to 210 atoms): 62 to 96 s each on one H100.", "r²SCAN relaxation of one of the parted halves, in our DFT code, 2 runs (75 atoms): 50 to 65 s each on 16 vCPUs (AMD EPYC, Intel Xeon).", "r²SCAN single point, in our DFT code, 2 runs (75 atoms): 417 to 548 s each on 16 vCPUs (AMD EPYC).", "PBEsol relaxation of a bulk crystal, in our DFT code (5 atoms): 41 s on 16 vCPUs (Intel Xeon).", "PBEsol single point, in our DFT code, 2 runs (75 atoms): 257 to 275 s each on 16 vCPUs (AMD EPYC).", "RPBE relaxation of a bulk crystal, in our DFT code (5 atoms): 35 s on 16 vCPUs (Intel Xeon).", "RPBE single point, in our DFT code, 2 runs (75 atoms): 261 to 522 s each on 16 vCPUs (AMD EPYC, Intel Xeon).", "r²SCAN relaxation of one of the parted halves, in our DFT code, 2 runs (135 atoms): 22 to 24 s each on one H100.", "PBEsol single point, in our DFT code (135 atoms): 413 s on 32 vCPUs (AMD EPYC).", "RPBE single point, in our DFT code (135 atoms): 485 s on 32 vCPUs (AMD EPYC).", "PBEsol single point, in our DFT code, 2 runs (135 to 210 atoms): 35 to 44 s each on one H100.", "RPBE single point, in our DFT code, 2 runs (135 to 210 atoms): 33 to 45 s each on one H100.", "r²SCAN single point, in our DFT code (135 atoms): 1,409 s on 32 vCPUs (Intel Xeon).", "r²SCAN transmission in our DFT code, 2 runs (360 atoms): 139 to 162 s each on one H100.", "PBEsol transmission in our DFT code (360 atoms): 124 s on one H100.", "LAK transmission in our DFT code (360 atoms): 184 s on one H100."]}